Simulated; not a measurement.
{"what": "The least recoil energy that knocks H off a surface, as in sputtering and in the ion step of plasma atomic layer etching", "surface": "aminated monoclinic HfO₂(001), with 3.8 bridging NH₂ and 3.8 bridging OH per nm²", "kick": "It's given to the H atom, along the outward normal.", "series": "Other records change the material, its ending, the modifier, its coverage, the kicked atoms or the angle.", "method": "Born–Oppenheimer molecular dynamics in plane-wave PAW DFT, with r²SCAN in VASP, a cutoff of 400 eV and no dipole correction. It has Γ alone, Gaussian smearing of 0.08 eV, whose free energy it follows, and the PAW files H, Hf_pv, N and O.", "search": "The kicked atoms are given one common velocity, and the rest start still, at 0 K. Velocity Verlet moves them on VASP's forces, with no thermostat and a time step that keeps each move under about 0.1 Å. As bonds stretch, the electrons are solved again from spin-polarised starts, and a lower state is taken. A trial near the threshold then goes back to about where that state became the lower. The energy that it still gains is added to the outward motion of the kicked atoms and their ligands. A trial ends once the leading atom has turned back, or has come clear, with whatever it carries, by 2.5 Å more than the covalent radii's sum and at least 4 Å, or by 0.8 Å less once it's over the whole slab and pulled by under 0.2 eV/Å. One that does neither in 1.6 ps or 700 steps, or that nears the slab's next image, counts as not leaving. One that is clear counts as leaving if it has energy to spare. That is its kinetic energy along the normal, less the binding that remains and the numerical drift of the total energy, of which a hot molecule, or one with atoms that weren't kicked, is charged only its rise's share. The binding comes from the slab and the fragment calculated apart, each neutral and as it stands. Kicks are tried until one that takes it off and one that doesn't lie within 6%. That assumes that a stronger kick never does less, which can fail where the atom runs into others or can take them with it. Where that seemed likely, a weaker kick was tried too.", "limits": "This is one site and one direction, and counts only the first flight. What leaves is taken to be neutral, and the electrons stay in their lowest state that was found. Their total spin is free to change, which a real flight may be too quick for, and would then cost more. There are no vibrations, which would spread the threshold, and no spin–orbit coupling, which would lower it for a heavy open-shell atom. It isn't the ion energy at which sputtering begins, since an ion passes on only part of its energy, and that has to be turned outwards.", "check_against_measurements": "Three thresholds in r²SCAN were checked against electron-beam damage. A threshold's largest part is the energy to free an atom, which was checked by 24 elements' cohesive energies, without zero-point or spin–orbit terms. In r²SCAN those are a mean of 0.36 eV (6%) off, and the differences between elements 0.51 eV (25%), of which 94% have the right sign. The three thresholds meet the marks that were set beforehand, and those differences miss theirs, of 20%. Neither check has a surface of this sort, so it's unchecked.", "slab": "Hf₃₂H₂₄N₈O₆₄, over 106 Å². The slab was cut from the bulk crystal, with 4 trilayers, of which the lowest is held. NH₃ was split on it, at places that were sought with the learned potential PET-MAD and ranked in r²SCAN+rVV10. Its back has the same ending, which is held too. A search found a rearranged form of the unmodified surface that r²SCAN+rVV10 puts 0.52 eV a cell lower, which wasn't used. Its lattice is r²SCAN+rVV10's, from our DFT code. Its free atoms were relaxed in r²SCAN in VASP, to a largest force of 0.04 eV/Å.", "threshold_in_r²SCAN": {"eV": 5.85, "between_eV": [5.689, 6.002], "found": "as the middle of those two kicks, to within 2.7%", "the_H_leaves_just_above_it_as": "H", "ratio_to_the_frozen_removal_energy": 1.12}, "the_kicked_atoms": {"about": "In r²SCAN, before the kick. Bonds are judged by distance, up to 1.25 times the covalent radii's sum, but none is counted between a compound's cations, and only one for an H on a non-metal. Bader's charges scatter by about 0.1 e between like atoms.", "kicked_mass_Da": 1.0, "depth_of_the_H_under_the_highest_atom_Å": 1.39, "bonds_to_the_rest_Å": {"H–O": [1.0]}, "Bader_charges_e": {"the_kicked_H": 0.67, "mean_of_the_atoms_that_hold_it": {"O": -1.37}}, "the_slab's_gap_on_these_k_points_eV": 4.31}, "frozen_removal_energy": {"about": "The energy to take the kicked atoms far away with every atom frozen, theirs and the slab's, as single points on the r²SCAN structure. The slab and the free atoms are each neutral, and each the lowest that a few starting spins led to. The other methods start from r²SCAN's electronic states, and only rVV10 has long-range dispersion. Nothing relaxes, so it's more than a desorption energy.", "eV": {"r²SCAN": 5.23, "r²SCAN+rVV10": 5.26, "PBEsol": 5.33, "RPBE": 4.82, "HSE06": 5.38}, "the_methods": "agree that it costs energy", "spread_eV": 0.56, "spread_%_of_r²SCAN's": 10.8, "moments_in_r²SCAN_μB": {"free H": 1, "the slab that is left": 1.0}}, "trials_in_r²SCAN": [{"kick_eV": 5.689, "outcome": "the H turned back", "after_fs": 14, "steps_calculated": 32, "highest_rise_Å": 1.68, "gained_by_changes_of_spin_state_eV": 0.01, "drift_of_the_total_energy_%_of_the_kick": 0.7}, {"kick_eV": 6.002, "outcome": "H leaves", "after_fs": 48, "steps_calculated": 77, "highest_rise_Å": 3.98, "kinetic_energy_along_the_normal_eV": 0.17, "binding_that_remains_eV": 0.01, "spare_eV": 0.14, "gained_by_changes_of_spin_state_eV": 0.01, "drift_of_the_total_energy_%_of_the_kick": 0.3}, {"kick_eV": 7.621, "outcome": "H leaves", "after_fs": 17, "steps_calculated": 48, "highest_rise_Å": 3.84, "kinetic_energy_along_the_normal_eV": 2.03, "binding_that_remains_eV": 0.01, "spare_eV": 2.0, "gained_by_changes_of_spin_state_eV": 0.05, "drift_of_the_total_energy_%_of_the_kick": 0.3}], "the_slowest_flight_that_left": {"about": "In r²SCAN, after the kick of 6.002 eV. The rise, the kinetic energy and the pull are along the normal, for the centre of mass of the kicked atoms with any ligands that hung on them, less any that have broken away. Their moment is that within the PAW spheres, which hold only part of it.", "columns": ["fs", "rise_Å", "kinetic_energy_eV", "the_cell's_potential_energy_eV", "pull_back_eV_per_Å", "moment_μB"], "rows": [[1.63, 0.54, 4.9, 1.06, 3.94, 0.0], [3.59, 1.05, 2.55, 3.2, 4.61, 0.0], [6.4, 1.52, 0.75, 4.73, 2.47, 0.24], [13.51, 2.03, 0.14, 5.25, -0.06, 0.36], [23.12, 2.53, 0.15, 5.26, -0.05, 0.38], [32.08, 3.03, 0.18, 5.24, -0.04, 0.38], [40.21, 3.51, 0.18, 5.18, 0.01, 0.38]], "hardest_pull_eV_per_Å": 4.76, "at_a_rise_of_Å": 0.88, "as_H_comes_clear": {"angle_from_the_normal_deg": 59, "kinetic_energy_of_its_sideways_motion_eV": 0.46, "kinetic_energy_of_the_slab_eV": 0.26, "largest_move_of_an_atom_of_the_slab_Å": 0.32}}, "least_energy_of_a_particle_that_could_give_the_kick": {"about": "By the kinematics of one elastic head-on collision, from the r²SCAN threshold. They hold only for one direct hit from behind the atom, as by an electron that has crossed a thin foil, and aren't thresholds for a plasma's ions.", "an_ion_eV": {"He": 9.09, "Ne": 32.3, "Ar": 60.9, "Kr": 124.0, "Xe": 193.0}, "an_electron_keV": 2.68}, "tests_of_the_method": {"The frozen removal energy in r²SCAN on a shifted 2×2 mesh": {"eV": 5.22, "difference_eV": -0.01, "difference_%": -0.2}, "The frozen removal energy in r²SCAN with harder or semicore PAW files at 600 eV": {"eV": 5.23, "difference_eV": 0.0, "difference_%": 0.0}}, "structure": {"about": "In Å, with atoms counted from 0.", "cell": [[10.179, 0.0, 0.0], [0.0, 10.368, 0.0], [0.0, 0.0, 26.4]], "symbols": ["H", "H", "H", "H", "H", "H", "H", "H", "N", "N", "N", "N", "O", "O", "O", "O", "H", "H", "H", "H", "O", "O", "O", "O", "Hf", "Hf", "Hf", "Hf", "Hf", "Hf", "Hf", "Hf", "O", "O", "O", "O", "O", "O", "O", "O", "O", "O", "O", "O", "O", "O", "O", "O", "Hf", "Hf", "Hf", "Hf", "Hf", "Hf", "Hf", "Hf", "O", "O", "O", "O", "O", "O", "O", "O", "O", "O", "O", "O", "O", "O", "O", "O", "Hf", "Hf", "Hf", "Hf", "Hf", "Hf", "Hf", "Hf", "O", "O", "O", "O", "O", "O", "O", "O", "O", "O", "O", "O", "O", "O", "O", "O", "Hf", "Hf", "Hf", "Hf", "Hf", "Hf", "Hf", "Hf", "O", "O", "O", "O", "H", "H", "H", "H", "O", "O", "O", "O", "N", "N", "N", "N", "H", "H", "H", "H", "H", "H", "H", "H"], "positions": [[9.374, 1.047, 2.0], [4.287, 6.232, 2.0], [9.374, 6.232, 2.001], [4.284, 1.05, 2.001], [3.101, 7.232, 2.486], [8.188, 2.046, 2.488], [8.187, 7.23, 2.488], [3.098, 2.048, 2.49], [3.769, 6.544, 2.813], [8.857, 1.359, 2.814], [8.856, 6.543, 2.814], [3.767, 1.36, 2.815], [9.518, 9.146, 3.258], [4.428, 9.146, 3.258], [4.429, 3.962, 3.258], [9.518, 3.962, 3.258], [0.519, 5.203, 3.366], [5.608, 0.019, 3.366], [0.518, 0.019, 3.366], [5.607, 5.203, 3.37], [1.146, 5.924, 3.638], [1.145, 0.739, 3.639], [6.234, 0.739, 3.64], [6.234, 5.924, 3.642], [2.993, 4.974, 4.156], [8.082, 4.974, 4.157], [8.082, 10.158, 4.157], [2.992, 10.158, 4.157], [10.161, 2.412, 4.382], [5.071, 7.597, 4.382], [5.071, 2.412, 4.382], [10.16, 7.596, 4.382], [1.775, 3.385, 4.637], [1.775, 8.568, 4.637], [6.864, 8.569, 4.637], [6.864, 3.384, 4.637], [3.574, 6.424, 5.47], [8.664, 1.239, 5.47], [8.663, 6.423, 5.471], [3.574, 1.24, 5.471], [4.029, 9.087, 5.778], [4.03, 3.903, 5.778], [9.119, 9.086, 5.778], [9.119, 3.902, 5.778], [5.872, 1.689, 6.323], [0.783, 1.689, 6.323], [0.782, 6.873, 6.323], [5.871, 6.874, 6.324], [7.55, 2.776, 6.654], [2.46, 7.96, 6.653], [2.46, 2.776, 6.653], [7.55, 7.96, 6.654], [4.7, 5.41, 7.111], [9.79, 0.226, 7.111], [4.7, 0.226, 7.111], [9.79, 5.409, 7.111], [6.406, 4.295, 7.373], [1.316, 4.295, 7.373], [6.406, 9.479, 7.373], [1.316, 9.479, 7.373], [3.133, 6.518, 8.038], [8.222, 1.334, 8.038], [8.222, 6.518, 8.038], [3.133, 1.334, 8.038], [8.711, 9.026, 8.338], [3.621, 3.842, 8.338], [8.711, 3.842, 8.338], [3.621, 9.026, 8.338], [0.345, 0.876, 9.008], [5.434, 0.875, 9.008], [0.345, 6.059, 9.008], [5.434, 6.059, 9.008], [2.055, 4.948, 9.264], [2.055, 10.132, 9.264], [7.144, 10.132, 9.264], [7.144, 4.948, 9.264], [4.292, 2.403, 9.72], [9.382, 7.587, 9.72], [9.382, 2.403, 9.72], [4.292, 7.587, 9.72], [5.982, 3.47, 10.034], [0.892, 3.471, 10.034], [5.982, 8.655, 10.034], [0.892, 8.655, 10.034], [2.721, 6.457, 10.6], [2.721, 1.273, 10.6], [7.81, 6.457, 10.6], [7.81, 1.273, 10.6], [8.275, 9.121, 10.903], [3.185, 3.936, 10.903], [3.185, 9.121, 10.903], [8.275, 3.936, 10.903], [4.97, 6.996, 11.744], [4.97, 1.812, 11.745], [10.059, 1.812, 11.744], [10.059, 6.996, 11.744], [6.767, 2.763, 11.979], [6.766, 7.947, 11.979], [1.677, 2.763, 11.979], [1.677, 7.947, 11.979], [8.841, 0.216, 12.217], [3.752, 0.216, 12.217], [3.752, 5.4, 12.217], [8.841, 5.4, 12.217], [5.612, 4.451, 12.68], [5.612, 9.635, 12.68], [0.523, 9.635, 12.68], [0.523, 4.451, 12.68], [6.236, 5.171, 12.98], [1.146, 10.355, 12.979], [1.147, 5.171, 12.979], [6.236, 10.355, 12.979], [2.319, 6.416, 13.121], [7.409, 1.232, 13.121], [7.409, 6.416, 13.121], [2.319, 1.232, 13.121], [8.07, 9.016, 13.551], [2.981, 3.831, 13.551], [2.981, 9.015, 13.55], [8.071, 3.832, 13.551], [8.736, 8.319, 13.876], [3.648, 3.134, 13.876], [3.647, 8.318, 13.875], [8.737, 3.134, 13.876], [2.461, 4.137, 14.371], [7.55, 9.321, 14.37], [7.55, 4.137, 14.371], [2.461, 9.32, 14.37]], "held_atoms": [0, 1, 2, 3, 4, 5, 6, 7, 8, 9, 10, 11, 12, 13, 14, 15, 16, 17, 18, 19, 20, 21, 22, 23, 24, 25, 26, 27, 28, 29, 30, 31, 32, 33, 34, 35, 36, 37, 38, 39], "kicked_atoms": [108], "direction_of_the_kick": [0, 0, 1], "moves_of_over_0.2_Å_by_the_end_of_the_trial_at_6.002_eV": {"O 104": [-0.17, -0.14, 0.23], "H 108": [-3.18, -3.03, 3.98], "H 124": [0.18, 0.09, 0.03]}}, "run_times": ["r²SCAN relaxation in VASP (128 atoms): 601 s on 32 vCPUs (AMD EPYC).", "single point in VASP (r²SCAN), 8 runs (127 to 128 atoms): 87 to 818 s each on 32 vCPUs (AMD EPYC, Intel Xeon).", "single points of a free atom or molecule in VASP, in several spin states (r²SCAN), 2 runs (1 atoms): 19 to 30 s each on 16 vCPUs (AMD EPYC, Intel Xeon).", "a leg of a r²SCAN trajectory in VASP, 4 runs (128 atoms): 2,406 to 4,674 s each on 32 vCPUs (AMD EPYC, Intel Xeon).", "single points in VASP (r²SCAN, r²SCAN+rVV10, PBEsol, RPBE), 2 runs (127 to 128 atoms): 183 to 304 s each on 32 vCPUs (AMD EPYC).", "single points of a free atom or molecule in VASP, in several spin states (r²SCAN, r²SCAN+rVV10, PBEsol, RPBE) (1 atoms): 44 s on 16 vCPUs (Intel Xeon).", "r²SCAN single point in VASP, with Bader's charges by critic2 (128 atoms): 119 s on 32 vCPUs (AMD EPYC).", "single points in VASP (r²SCAN, HSE06), 2 runs (127 to 128 atoms): 846 to 1,560 s each on 32 vCPUs (AMD EPYC, Intel Xeon).", "single points of a free atom or molecule in VASP, in several spin states (r²SCAN, HSE06) (1 atoms): 64 s on 16 vCPUs (AMD EPYC)."]}